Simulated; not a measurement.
{"formula": "YNi2Al2", "space_group": "I4/mmm", "property": "magnetic ground state among collinear orders", "method": {"name": "r²SCAN", "program": "dft", "known_error": "On metals of V to Ni other than oxides and halides in our tests, it told rightly whether a magnet has a net moment or is an antiferromagnet in 82 of 96, made strong magnets' net moments 14% too large on average, and gave moments to 13 of 22 that have no magnetic order. Its competing phases and elements may have used any of our builds. Put on one zero, their energies agreed within 0.13 meV per atom in nine of ten, but about one magnetic run in fifty ended in another state."}, "notes": ["The moments are spins alone, and a site's is that within a sphere whose radius is about 0.4 of its atom's shortest bond.", "A label such as Ni1 counts that element's sites, in the structure's order.", "The polarisation is averaged over about 0.1 eV.", "Moments that are too large can reverse the polarisation's sign, as they do in iron.", "Another structure of this formula, one from OQMD in space group I4/mmm too but with its atoms arranged differently, lies 6 meV per atom below the crystal.", "In our tests r²SCAN made most magnetic metals' net moments too large, a few by over half. A weak moment can be several times too large, and even a large one may not be real."], "caution": "Some of these results are doubtful; see the notes after them.", "structure": {"cell": {"a": 4.056, "c": 19.75}, "sites": [["Y", "4e", 0, 0, 0.1284], ["Ni", "4d", 0, 0.5, 0.25], ["Ni", "4e", 0, 0, 0.4332], ["Al", "4c", 0, 0.5, 0], ["Al", "4e", 0, 0, 0.3125]], "relaxed_in": "r²SCAN", "starting_structure": "a calculated one from the Alexandria database"}, "values": {"magnetic_order": "ferromagnetic", "kind_of_order_is_decided_in_this_method": false, "net_moment_μB_per_formula_unit": 0.31, "magnetisation_T": 0.045, "site_moments_μB": {"Ni1": 0.31}, "spin_polarisation_at_fermi_level_percent": 0, "list_of_orders": [{"order": "spins opposed in all of the Ni1–Ni1 pairs at 9.98 Å", "energy_meV_per_magnetic_atom": -0.3}, {"order": "parallel spins", "energy_meV_per_magnetic_atom": 0}, {"order": "no moments", "energy_meV_per_magnetic_atom": 4.7}]}, "ground_state": {"method": "r²SCAN", "program": "dft", "energy_above_hull_meV_per_atom": 52}, "notes_on_the_results": {"notes": ["By their coarse meshes of k-points, the list's energies can be several meV off.", "The magnetic order is undecided, since the lowest states are too close to rank with confidence. One of them has opposed spins and no net moment, and the values are for another. DFT often gives a metal weak moments that the real one lacks, so this one's may not be real.", "This is the lowest state found from nine collinear starts. The list's distances and energies, per magnetic atom, are from rougher runs with fewer k-points, on the structure relaxed from parallel spins. With the two compared states relaxed and with the full k-points, the best other state lies 0.2 meV per magnetic atom higher. The atoms that count as magnetic here are half of the Ni."]}}